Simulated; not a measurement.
{"step": "CH3CH(CH)NC(CH3)NCH(CH2)CH3* → CH3CH(CH)NC(CH3)NCH(CH)CH3* + H*", "face": "Co(0001)", "about": "Part of a network of reactions for the thermal atomic layer deposition of Co on itself. The slab was cut from the crystal at rev-vdW-DF2's lattice (a = 2.478, c = 4.003 Å), and is 6.0 Å thick, with its lowest 50% of atoms held. It's a magnet in rev-vdW-DF2, with up to 1.7 μB on an atom, and the learned potentials that proposed its structures take no spin. In rev-vdW-DF2's tests of this slab with Cl, CO and an adatom, a finer k-mesh than the energies' moved an energy of adsorption by up to 0.02 eV (1.2%), a wider cell (where the site was the same) by 0.01 eV (0.7%), and more held layers by 0.02 eV (0.9%), where the percentages are of those energies' mean size. r²SCAN+rVV10 makes the clean slab a stronger magnet than rev-vdW-DF2 does (1.80 μB an atom against 1.67), and can stand apart on it: counted from CH₄ and H₂, it puts a C atom 0.67 eV higher, against at most 0.13 on the pure metals without spin.", "method": "Plane-wave PAW DFT in our DFT code. rev-vdW-DF2 made the structures and vibrations, from starts that learned potentials proposed, and r²SCAN+rVV10, optB88-vdW and RPBE are single points on those structures. optB88-vdW is close kin to rev-vdW-DF2, so their agreement shows little, and RPBE has no dispersion, so it binds large fragments too weakly. A star marks what is adsorbed. Each fragment is alone in its cell on a clean face, where a film that grows is crowded and rough. Energies are electronic, with no zero-point energy unless they say so. The slab is Co100, with its lowest 50 atoms held, in a cell of 1.33 nm² by 22.5 Å, with a dipole correction. Its k-mesh is 2×2 shifted for structures and 2×2 shifted for energies, which are extrapolated from a Gaussian smearing of 0.2 eV. Each energy had a search for lower electronic states. rev-vdW-DF2's also tested for a magnet, and the other methods have spin only where it found one. Wavenumbers are with the slab held still, so by the reduced mass the stretch of a bond to one of its atoms is too low, by up to about half where that atom is much the lighter. Reactants and products are each at their lowest found, and apart, from runs that aren't among those timed here. Atoms count as bonded within 1.22 times the sum of their covalent radii plus 0.1 Å, and hollows of different stacking aren't told apart.", "search": "The learned potential PET-MAD began 18 scans and 40 guesses with the bonds half made, and refined the lowest, which it also tried at 24 other places. Another learned potential climbed from 32 copies of the lowest tops. DFT tried 4 of the lowest paths, and a lower one may exist. Moves between sites and conformers are taken to be faster than the step. One calculator jumped between all these structures, which is the likely cause of any warning on its trajectory's energy.", "known_errors": ["Against 15 barriers of small molecules on Ru, Rh, Ir and NiAl, derived from measurements (three are those of functionals that match molecular beams, one of them RPBE), the mean absolute error was 0.41 eV (46% of the mean size) in rev-vdW-DF2, 0.50 (55%) in r²SCAN+rVV10, 0.35 (39%) in optB88-vdW and 0.16 (18%) in RPBE. On average rev-vdW-DF2 put the 7 from the gas 0.56 eV (77%) too low, the 5 splittings on the surface 0.29 eV (31%) too low and the 3 recombinations 0.28 eV (22%) too high. In rev-vdW-DF2, 29 differences between them of over 0.2 eV (0.87 on average) were 58% off, and 86% had the right sign. So rev-vdW-DF2 missed our pass mark (0.2 eV and 25%, with differences under 50% off and 85% right in sign). RPBE met it. Trends between faces are barely tested. No measured case had a halogen, a precursor or a large ligand, or was on Mo or a silicide.", "A random 162 steps were searched again on PET-MAD alone, about three times as hard and from another seed. In rev-vdW-DF2 its top was over 0.1 eV lower (about 14% of a typical barrier) in 24, and that much higher in 11. Only 10 of the lower ones were converged saddles that lead to the products, and those were at most 0.5 eV lower.", "As a test of the program alone, VASP made r²SCAN+rVV10 single points on the same structures for 1099 steps of smaller fragments without spin. Its barriers differed from our DFT code's by a mean 0.004 eV (0.6% of their mean size), and by at most 0.03."], "outcome": "The top is a saddle that was converged on DFT's forces, with a negative curvature along its mode. DFT relaxations from its two sides gave the structures before and after it. Those could stop at 0.05 eV/Å, so either may be a shelf and no true minimum.", "top_above_the_reactants_eV": {"rev-vdW-DF2": 0.56, "r²SCAN+rVV10": 0.76, "optB88-vdW": 0.52, "RPBE": 0.48, "range": "0.28 eV, 48% of their mean size (0.24 eV without RPBE)"}, "reaction_energy_eV": {"rev-vdW-DF2": -0.2, "r²SCAN+rVV10": -0.4, "optB88-vdW": -0.17, "RPBE": -0.14, "range": "0.26 eV, 114% of their mean size (0.23 eV without RPBE)", "signs": "agree"}, "rates": {"about": "By transition-state theory, at kT/h over the highest in free energy of the top and the two sides, with no tunnelling, diffusion or count of equivalent paths. Where two fragments meet, a constant is per site, and is to be multiplied by both coverages. The adsorbate's atoms vibrate harmonically on a rigid slab, with imaginary modes and those under 50 cm⁻¹ raised to that, which understates the entropy of what is loosely bound.", "°C": [200, 300, 400], "forward": {"rev-vdW-DF2_zero_point_change_to_the_top_eV": -0.14, "rev-vdW-DF2_prefactor_over_the_top_at_300_°C_per_s": "1.2e+13", "log10_rate_constant_per_s": {"rev-vdW-DF2": [8.6, 9.4, 10.0], "r²SCAN+rVV10": [6.4, 7.6, 8.5], "optB88-vdW": [8.9, 9.7, 10.3], "RPBE": [9.4, 10.1, 10.6], "range": [3.0, 2.5, 2.1], "range_without_RPBE": [2.5, 2.1, 1.8]}}, "backward": {"rev-vdW-DF2_zero_point_change_to_the_top_eV": 0.0, "rev-vdW-DF2_prefactor_over_the_top_at_300_°C_per_s": "1.1e+13", "log10_rate_constant_per_s": {"rev-vdW-DF2": [4.8, 6.3, 7.4], "r²SCAN+rVV10": [0.5, 2.8, 4.3], "optB88-vdW": [5.5, 6.9, 7.8], "RPBE": [6.3, 7.6, 8.4], "range": [5.8, 4.8, 4.1], "range_without_RPBE": [5.0, 4.1, 3.5]}}}, "in_rev-vdW-DF2": {"apart": {"CH3CH(CH)NC(CH3)NCH(CH2)CH3*": "C to 3 Co (×2); N to 1 Co; N to 2 Co; H to 1 Co", "CH3CH(CH)NC(CH3)NCH(CH)CH3*": "C to 3 Co (×2); N to 1 Co (×2)", "H*": "H to 3 Co"}, "along_the_path": {"before": {"eV_against_the_top_on_the_structures_mesh": -0.5, "parting_C18–H19_Å": 1.14, "bonded": "C to 3 Co; N to 1 Co (×2); C to 2 Co"}, "top": {"eV_against_the_top_on_the_structures_mesh": 0.0, "parting_C18–H19_Å": 1.68, "bonded": "C to 3 Co; N to 1 Co (×2); C to 2 Co; H to 1 Co"}, "after": {"eV_against_the_top_on_the_structures_mesh": -0.46, "parting_C18–H19_Å": 2.66, "bonded": "C to 3 Co; N to 1 Co (×2); C to 2 Co; H to 3 Co"}}, "at_the_top": {"bonds_to_the_slab_Å": {"C1–Co(s)": [1.94, 1.94, 2.21], "N9–Co(s)": [1.92], "N15–Co(s)": [1.93], "C18–Co(s)": [1.95, 2.0], "H19–Co(s)": [1.52]}, "own_bonds_Å": {"C1–C3": 1.54, "C3–C5": 1.54, "C3–N9": 1.48, "N9–C10": 1.34, "C10–C11": 1.51, "C10–N15": 1.34, "N15–C16": 1.47, "C16–C18": 1.54, "C16–C21": 1.54}, "bader_charge_e": -1.23, "bader_charges_e": {"C1": -0.45, "C3": 0.36, "C5": 0.01, "N9": -1.09, "C10": 1.0, "C11": 0.02, "N15": -1.1, "C16": 0.36, "C18": -0.34, "C21": 0.01}, "work_function_eV": {"clean": 5.22, "with_it": 4.03}, "d_band_centre_of_the_bonded_atoms_when_clean_eV": -1.39, "moment_of_the_cell_μB": {"clean": 165.6, "with_it": 162.77}, "largest_move_of_a_slab_atom_Å": 0.08, "wavenumbers_cm-1": "836i 71 91 109 127 147 162 182 186 212 224 249 284 299 324 360 375 398 418 470 512 525 554 564 599 660 668 817 832 868 885 906 938 979 995 1002 1014 1029 1057 1082 1112 1187 1193 1224 1232 1264 1277 1341 1342 1354 1379 1388 1420 1423 1425 1431 1447 1453 1824 2603 2843 2848 2855 2910 2928 2955 2986 2997 3017 3021 3027 3079", "structure_Å": "C1 0.00 0.00 1.42; H2 -0.03 1.01 1.93; C3 -0.01 -1.05 2.54; H4 0.81 -0.80 3.24; C5 -1.35 -0.99 3.30; H6 -1.57 0.05 3.58; H7 -1.33 -1.60 4.22; H8 -2.16 -1.35 2.65; N9 0.25 -2.38 1.94; C10 0.63 -3.45 2.65; C11 0.57 -3.44 4.16; H12 -0.46 -3.67 4.49; H13 1.24 -4.17 4.61; H14 0.82 -2.45 4.56; N15 1.01 -4.54 1.98; C16 1.31 -5.82 2.64; H17 0.57 -6.00 3.44; C18 1.17 -6.96 1.61; H19 -0.49 -7.10 1.50; H20 1.27 -7.91 2.17; C21 2.72 -5.86 3.25; H22 2.85 -5.13 4.06; H23 2.94 -6.86 3.65; H24 3.47 -5.64 2.47; Co(s) -1.27 -0.39 0.00; Co(s) 1.27 -0.38 0.01; Co(s) 0.00 1.74 0.06; Co(s) -0.02 -2.51 0.04; Co(s) 1.24 -4.64 0.06; Co(s) -0.02 -6.86 0.07; Co(s) 2.44 -6.85 0.06"}}, "notes": ["Whatever has over nine atoms other than H is in a wider cell than the rest. Each energy is taken against its own cell's clean slab."], "doubts": ["Some of these results are doubtful; see the notes after them."], "notes_on_the_results": {"doubts": ["CH3CH(CH)NC(CH3)NCH(CH2)CH3* changes the cell's moment by -1.6 μB in rev-vdW-DF2, but by +1.0 in r²SCAN+rVV10, so their magnetic states may differ.", "CH3CH(CH)NC(CH3)NCH(CH)CH3* changes the cell's moment by -2.1 μB in rev-vdW-DF2, but by +0.8 in r²SCAN+rVV10, so their magnetic states may differ.", "The top changes the cell's moment by -2.8 μB in rev-vdW-DF2, but by +0.9 in r²SCAN+rVV10, so their magnetic states may differ."]}, "run_times": ["a search for a fragment's poses with the learned potential PET-MAD (124 atoms): 915 s on 16 vCPUs (AMD EPYC).", "a search for a step's saddles with the learned potential PET-MAD (124 atoms): 792 s on 16 vCPUs (AMD EPYC).", "rev-vdW-DF2 search for a saddle and its ends in our DFT code, with the learned potential PET-MAD choosing the steps, 2 runs (124 atoms): 2,732 to 3,175 s each on 16 vCPUs (AMD EPYC, Intel Xeon).", "rev-vdW-DF2 relaxation of a slab in our DFT code (100 atoms): 225 s on 16 vCPUs (AMD EPYC).", "rev-vdW-DF2 single point on a slab in our DFT code, with a search for lower electronic states, 3 runs (100 to 124 atoms): 259 to 776 s each on 16 vCPUs (AMD EPYC, Intel Xeon).", "r²SCAN+rVV10 single point on a slab in our DFT code, with a search for lower electronic states, 2 runs (100 to 124 atoms): 455 to 566 s each on 16 vCPUs (AMD EPYC).", "optB88-vdW single point on a slab in our DFT code, with a search for lower electronic states, 2 runs (100 to 124 atoms): 285 to 688 s each on 16 vCPUs (AMD EPYC, Intel Xeon).", "RPBE single point on a slab in our DFT code, with a search for lower electronic states, 2 runs (100 to 124 atoms): 281 to 480 s each on 16 vCPUs (AMD EPYC, Intel Xeon).", "searches for saddles and their ends with a learned potential, and not DFT (124 atoms): 14 s on one shared H100.", "rev-vdW-DF2 force constants of an adsorbate by finite differences in our DFT code, 4 runs (124 atoms): 1,842 to 3,451 s each on 16 vCPUs (AMD EPYC, Intel Xeon)."]}